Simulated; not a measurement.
{"formula": "Li4FePtO6", "space_group": "C2", "property": "orbital make-up of the electronic states", "method": {"name": "r²SCAN+U (U = 2.5 eV on Fe), with Löwdin's projections of the states", "program": "our DFT code", "known_error": "In our tests on eleven compounds of Cr to Ni, VASP's U, which acts on other orbitals than our DFT code's, gave the d states 1 to 9 points more of the valence edge, in one made the lowest empty state another band's, and moved the d states' centre up by up to 0.4 eV and the anion's p down by up to 0.6 in the five where those were compared, while another choice of orbitals often changes a share by 10 to 60% of itself."}, "notes": ["Our DFT code projects the states on free atoms' orbitals, made orthogonal by Löwdin's method, and our own script averages over energy, so counts and shares are approximate.", "A shell's centre is the mean energy of the middle 80% of its filled states, over all its element's atoms, and its marks are the means around their 10% and 90% points. Its count includes its share of the bonds, so a formally empty shell has one too.", "What a shell has below the lowest energy that is counted, as in the 2s bands of N, O and F, is left out, so its count can be short.", "Energies are from the Fermi level, and states are counted down to −12 eV. A shell may have gaps between its marks, so its centre is a mean and needn't be a level. Weight in a distant band can pull a mark far out, and the centre too.", "The U lowers the filled states of the shell that it acts on and raises the empty ones, so these figures depend on its size.", "Densities of states are of both spins, and are converged to about 5%, except beside narrow peaks and in dips. Those at the Fermi level are averaged over about 0.1 eV, so beside a steep edge they take in its tail.", "The rest of the states lies in shells that aren't named, such as most elements' outer s, or in no orbital, as between the atoms. Most metals' empty p shells aren't projected on, so their neighbours' counts and shares take in part of that weight.", "These states are calculated without spin–orbit coupling, which would split Pt 5d.", "The remaining notes are on the crystal's structure and ground state.", "r²SCAN+U can choose the wrong magnetic order, or give one to a crystal that really has none."], "caution": "The crystal's structure or ground state is in some doubt; see the notes after the results.", "structure": {"cell": {"a": 5.093, "b": 8.829, "c": 5.061, "beta": 109.78}, "sites": [["Li", "2a", 0, 0, 0], ["Li", "2a", 0, 0.322, 0], ["Li", "2a", 0, 0.6632, 0], ["Li", "2b", 0, 0.1615, 0.5], ["Fe", "2b", 0, 0.4931, 0.5], ["Pt", "2b", 0, 0.8274, 0.5], ["O", "4c", 0.2299, 0.6606, 0.7349], ["O", "4c", 0.2453, 0.487, 0.2698], ["O", "4c", 0.2478, 0.8356, 0.2646]], "relaxed_in": "r²SCAN+U (U = 2.5 eV on Fe)", "starting_structure": "a calculated one from the Open Quantum Materials Database"}, "values": {"filled_shells": {"Fe 3d": {"electrons_per_atom": 5.6, "centre_eV": -6.13, "lower_mark_eV": -7.4, "upper_mark_eV": -2.3}, "Pt 5d": {"electrons_per_atom": 7.5, "centre_eV": -4.25, "lower_mark_eV": -6.6, "upper_mark_eV": -0.5}, "O 2p": {"electrons_per_atom": 5.1, "centre_eV": -3.24, "lower_mark_eV": -6.2, "upper_mark_eV": -0.9}}, "states_at_the_fermi_level_per_eV_per_atom": 0.41, "mean_states_per_eV_per_atom_in_ranges_from_the_fermi_level": {"−1.5 to 0 eV": 0.4, "−0.3 to 0 eV": 0.29, "0 to 0.3 eV": 0.27, "0 to 1.5 eV": 0.054}, "shares_at_the_fermi_level_percent": {"O 2p": 66, "Pt 5d": 20, "Fe 3d": 11, "the rest": 3}, "states_at_the_fermi_level_per_eV_per_atom_of_its_element": {"Fe 3d": 0.52, "Pt 5d": 1.01, "O 2p": 0.54}}, "ground_state": {"method": "r²SCAN+U", "program": "our DFT code", "energy_above_hull_meV_per_atom": 5, "magnetic_order": "ferromagnetic"}, "notes_on_the_results": {"notes": ["Within 1.5 eV of the Fermi level the density of states, per eV and atom and averaged over about 0.1 eV, is highest (0.79) at −0.60 eV. It stays above half of that from −1.13 to −0.38 eV. Within 1.5 eV of the Fermi level it is lowest (0.000) at +1.20 eV.", "The remaining notes are on the crystal's structure and ground state.", "The electrons with a U may settle in several states, and this is the lowest that a search found in this cell.", "The ground state's Fermi level lies about 0.3 eV below a gap of about 1.8 eV, with 1 hole between them for every 12 atoms.", "The crystal comes out as a metal with its U, which suits insulators: a U favours moments, and an order of charges or orbitals that would open a gap can be missed."]}, "run_times": {"this_property": ["Our DFT code, r²SCAN+U single point with density of states (12 atoms, 648 k-points, 3,584-point k-mesh for the density of states, spin-polarised): 3.0 min on 16 vCPUs (Intel Xeon)."]}}